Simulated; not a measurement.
{"formula": "Hf2RuPt", "space_group": "Cmcm", "property": "optical response and colour of a metal", "method": {"name": "r²SCAN", "program": "dft", "known_error": "In our tests on 21 metals, its reflectance near 633 nm missed the measured one by 4 percentage points in the median, but by 19 to 28 in copper, TiN and AuAl₂, and in an earlier test by 38 in VN."}, "notes": ["The spectrum is that of independent particles, without local fields or spin–orbit coupling. The free electrons' damping isn't calculated, but taken as 0.1 eV. The transitions between bands are smeared by 0.1 eV, and their lifetimes, which would smooth peaks and dips, are left out.", "A reflectance is a flat surface's at normal incidence, and the colour is that of its mirror reflection in daylight. They and ε are means over polarisations. The film is free-standing and has that mean ε, and the sunlight is AM1.5G. The sphere is far smaller than the wavelength, and a value for a range is a mean over photon energy.", "The lowest plasmon is taken as the first energy at which ε₁ rises through zero with an ε₂ under 2, or under 5 if that zero is sharp. The strongest peak of energy loss can lie far higher. Over 8 eV ε₁ often grazes zero, so the plasmon can be many eV wide, and another zero could have counted. Its energy hasn't been tested against measurement."], "structure": {"cell": {"a": 3.298, "b": 19.64, "c": 4.418}, "sites": [["Hf", "4c", 0, 0.0573, 0.25], ["Hf", "4c", 0, 0.8091, 0.25], ["Ru", "4c", 0, 0.4404, 0.25], ["Pt", "4c", 0, 0.6689, 0.25]], "relaxed_in": "r²SCAN", "starting_structure": "a calculated one from the Alexandria database"}, "values": {"unscreened_plasma_energy_of_free_electrons_eV": 3.29, "least_unscreened_plasma_energy_over_polarisations_eV": 1.75, "polarisation_of_plasmon_and_onset": "along a", "lowest_plasmon_eV": 13.93, "interband_onset_eV": null, "reflectance_percent": {"450 nm": 47, "550 nm": 51, "633 nm": 55, "650 nm": 54}, "permittivity_at_633_nm": {"ε1": 5.5, "ε2": 25}, "interband_ε2": {"0.5 eV": 47, "0.75 eV": 28, "1 eV": 21, "1.25 eV": 25, "1.5 eV": 25, "2 eV": 25, "3 eV": 16, "5 eV": 12}, "colour_CIELAB": {"L*": 77, "a*": 1, "b*": 5, "C*": 5}, "sunlight_absorbed_by_an_opaque_piece_percent": 46, "daylight_through_a_10_nm_film_percent": 22, "width_of_hyperbolic_range_eV": 0.0, "absorption_of_a_small_sphere_in_water_um2_per_um3": {"400 to 700 nm": 12, "700 to 1350 nm": 4.2}, "mean_interband_ε2_from_800_to_2500_nm": 27}, "ground_state": {"method": "r²SCAN", "program": "dft", "energy_above_hull_meV_per_atom": 52, "magnetic_order": "none"}, "notes_on_the_results": {"notes": ["The free electrons' plasma energy is 3.29 eV (4.3 along a, 1.8 along b and 3.3 along c). The plasmon is given for light polarised along a, where the crystal conducts best. That polarisation's ε₁ first rises through zero at 1.44 eV, but with an ε₂ of 18 that is too damped to count as a plasmon. The lowest zero that is sharp, or has little loss, is the plasmon at 13.93 eV.", "Up to 8 eV, the mean ε₂ of the transitions between bands has a local peak of 27 at 1.7 eV. For light polarised along a, the ε₂ of the transitions between bands is already over 1 at 0.3 eV, the lowest energy that is looked at, so no onset is given. A clear window, in which it stays under 1 just above the plasmon, is looked for only where the plasmon lies under 5 eV.", "At 633 nm, depending on the polarisation, it reflects 51% along a, 56% along b and 56% along c, a contrast of 5 points.", "The absorption of a small sphere of it in water has no strong, clear peak between 0.5 and 5 eV, but rises to 39 μm² per μm³ by 5 eV. The sphere's plasmon needs ε₁ near −3.5 and a small ε₂.", "From 0.3 eV, the lowest energy that is looked at, to 1.44 eV, ε₁ is negative for one polarisation and positive for another, and that is the widest of several such stretches. But to count as hyperbolic it has to be larger in size than ε₂ in both, and no such range is 0.05 eV wide. Within that stretch it comes nearest at 0.60 eV, where ε is −51 + 64i along a, 26 + 33i along b and −9.0 + 30i along c."]}, "run_times": {"this_property": ["r²SCAN single point with independent-particle optics (8 atoms, 450 k-points, 225-point k-mesh for the optics, 170 bands, k·p interpolation between the k-points): 2.1 min on 4 vCPUs (AMD EPYC)."]}}